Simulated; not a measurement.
{"formula": "La2Ti2O7", "space_group": "P2_1", "property": "point defect", "of": {"defect": "N on O's site", "site": ["O", "2a", 0.2733, 0.6612, 0.5932]}, "method": {"name": "r²SCAN supercell at one k-point, searched from several starting structures in PBEsol, corrected for its size, and set against HSE06's band edges, with the energies of the states that are stable or nearly so from a larger supercell of 176 atoms", "program": "VASP 6.6.1, with our DFT code for the band edges and the permittivity, and pydefect 0.10.1 for the correction", "known_error": "Twenty-four acceptors' levels were 0.26 eV from measured ones on average, and mostly too deep; formation energies were 0.5 eV off for Schottky and Frenkel pairs, nearly all in halides, and a like calculation of neutral oxygen vacancies was 0.8 eV off; those tests had no larger supercell, with which 21 acceptors' error fell from 0.22 to 0.16 eV."}, "notes": ["The remaining notes are on the crystal's structure and ground state.", "In a wide-gap oxide of Ti, V, Nb, Ta, Mo or W, the gap in r²SCAN is typically 0 to 15% below the measured edge of absorption, by our tests."], "caution": "Some of these results are doubtful; see the notes after them.", "structure": {"cell": {"a": 7.784, "b": 5.564, "c": 13.078, "beta": 98.57}, "sites": [["La", "2a", 0.1474, 0, 0.0819], ["La", "2a", 0.2267, 0.5906, 0.4026], ["La", "2a", 0.2792, 0.0963, 0.6148], ["La", "2a", 0.3505, 0.5429, 0.8894], ["Ti", "2a", 0.0318, 0.5845, 0.6193], ["Ti", "2a", 0.0775, 0.0533, 0.8225], ["Ti", "2a", 0.4168, 0.5491, 0.1741], ["Ti", "2a", 0.4726, 0.0858, 0.379], ["O", "2a", 0.0334, 0.3308, 0.5178], ["O", "2a", 0.0297, 0.8959, 0.686], ["O", "2a", 0.0864, 0.7929, 0.9076], ["O", "2a", 0.1033, 0.3861, 0.7266], ["O", "2a", 0.1216, 0.2734, 0.9303], ["O", "2a", 0.1741, 0.6319, 0.1952], ["O", "2a", 0.2233, 0.0508, 0.3924], ["O", "2a", 0.2733, 0.6612, 0.5932], ["O", "2a", 0.3274, 0.0217, 0.8084], ["O", "2a", 0.3834, 0.2782, 0.1028], ["O", "2a", 0.4033, 0.7633, 0.0611], ["O", "2a", 0.4381, 0.4001, 0.3154], ["O", "2a", 0.476, 0.3302, 0.5197], ["O", "2a", 0.4897, 0.8919, 0.2704]], "relaxed_in": "r²SCAN", "starting_structure": "a measured one from the Crystallography Open Database"}, "values": {"host_band_gap_eV": 4.48, "stable_charges": null, "transition_levels": [{"charges": "+3/+2", "above_valence_band_eV": 1.46, "below_conduction_band_eV": 3.03}, {"charges": "+2/+1", "above_valence_band_eV": null, "below_conduction_band_eV": null}, {"charges": "+1/-1", "above_valence_band_eV": null, "below_conduction_band_eV": null}], "formation_energy_with_fermi_level_at_valence_band_top_eV": {"+3": -3.38, "+2": -1.92, "+1": null, "0": 2.38, "-1": 4.08}, "formation_energy_with_fermi_level_in_mid_gap_eV": null, "growth_for_these_energies": {"favours_the_defect": "most", "chemical_potentials_from_elements_at_0_K_eV": {"N": -1.03, "O": -3.88}, "in_equilibrium_with": ["N₂ gas at 1000 K and 1 bar", "solid TiN from the Materials Project", "solid La₂TiO₅ from the Materials Project"]}, "unpaired_electrons": {"+3": 2, "+2": 1, "+1": 0, "-1": 0}, "capture_of_a_carrier": {"charge_before": 0, "captures": "electron", "zero_phonon_line_eV": 2.78, "relaxation_energy_eV": 0.99, "mean_phonon_energy_meV": 61, "huang_rhys_factor": 16.2, "classical_barrier_to_nonradiative_capture_eV": 0.82, "emission_peak_if_radiative_eV": 1.79, "emission_width_at_300_K_eV": 0.63}}, "ground_state": {"method": "r²SCAN", "program": "our DFT code", "energy_above_hull_meV_per_atom": 0, "magnetic_order": "none"}, "notes_on_the_results": {"notes": ["Charges from +3 to −1 were calculated, in a supercell of 88 atoms whose images lie 9.6 Å apart. There, at one mean-value k-point, away from Γ, VASP relaxed 123 defect structures with PBEsol, and then, with r²SCAN, the best at each charge that the defect held. A relaxation stops, often at its first step in the second functional, once it is predicted to gain under 4 meV more in the first or 8 meV in the second, and that gain is counted. One that runs out of steps may have up to 50 meV left. The size correction (after Kumagai and Oba) uses a static permittivity of 39 to 93 by axis. Each of three sites of O had its own search through the charges. The numbers here are for the site O8, on which the defect costs least in r²SCAN, to within 0.05 eV, at a charge of +2. Of the 14 sites that O has, only three were calculated.", "Aligned by the mean electrostatic potential, HSE06's valence-band top lies 0.69 eV below r²SCAN's, and its conduction-band bottom 0.50 eV above r²SCAN's, whose gap is 3.30 eV with the supercell's settings. Unless it is said below, a deep level stays put while those edges move, so its depth changes by that edge's shift.", "With r²SCAN, VASP also relaxed the states that are stable or nearly so in a larger supercell, of 176 atoms whose images lie 13.6 Å apart, and corrected them likewise. That changed their energies by −0.04 eV at +3, +0.01 eV at +2, +0.05 eV at +1, −0.01 eV at 0 and −0.03 eV at −1. The results include those changes, while the structures, the relaxation that follows a capture and any other state's energy are the first cell's. Counting from the valence-band top, the first cell alone gave (+3/+2) at 1.41 eV; (+2/−1) at 2.02 eV. Not all of that is settled.", "At a charge of −1, it has 2 Ti at 1.91 Å and 2 La at 2.48 to 2.51 Å, where O had 2 Ti at 2.00 Å and 2 La at 2.44 to 2.50 Å. At a charge of +2, with one unpaired electron and 77% of the atoms' spin on one N and one O, it has 1 O at 1.35 Å and 2 Ti at 2.09 to 2.12 Å, where O had 2 Ti at 2.00 Å and 2 La at 2.44 to 2.50 Å (of which 2 La are now 2.70 to 2.98 Å away), and lies 0.5 Å off the site, and one O atom has moved 1.2 Å towards the defect's site. At a charge of +3, with two unpaired electrons and 80% of the atoms' spin on one N and one O, it has 1 O at 1.27 Å, where O had 2 Ti at 2.00 Å and 2 La at 2.44 to 2.50 Å (of which 2 La are now 2.80 to 3.34 Å away and 2 Ti are now 2.21 to 2.24 Å away), and lies 0.8 Å off the site, and one O atom has moved 1.1 Å towards the defect's site.", "At a charge of 0 the defect can capture an electron from the conduction-band bottom, which frees 2.78 eV. The atoms then move, by 1.9 amu^½ Å in mass-weighted distance, and give 0.99 eV to phonons, so the emission peaks at 1.79 eV. Of that relaxation, 0.29 eV is the correction for the cell's size, mostly for the ions' polarisation beyond it. The motion and its forces are only those within the cell. By the forces that set off that motion, the phonons' mean energy is 61 meV, and so the Huang–Rhys factor is 16. That makes the band 0.58 eV wide at half its height in the cold, and 0.63 eV at 300 K. The two states' parabolas cross 0.82 eV up, which is the classical barrier to capture without light. Any error in HSE06's gap passes into these energies. This capture is at the level (0/−1), 1.70 eV above the valence-band top and 2.78 eV below the conduction-band bottom. That isn't among the levels above, since the state at a charge of 0 misses being stable by 0.30 eV where it comes nearest. In that state, with one unpaired electron and 59% of the atoms' spin on one N, it has 2 Ti at 2.01 Å and 2 La at 2.52 to 2.60 Å, where O had 2 Ti at 2.00 Å and 2 La at 2.44 to 2.50 Å. Stiff modes rule the phonons' mean energy, so the Huang–Rhys factor is a lower bound. The electron is taken from its band's edge, though by this method it first traps itself in this crystal, by 0.32 eV, which would lower the zero-phonon line by as much. In our tests in GaN, this method's emission peaks were 0.15 to 0.9 eV too low.", "The levels on the other sites are only for information, and are from r²SCAN's energies in the first supercell, counted from HSE06's valence-band top. On O7 it costs 0.18 eV less in mid-gap, and has (+3/+2) at 1.44 eV; (+2/−1) at 1.91 eV. On O11 it costs 0.37 eV more in mid-gap, and has (+3/−1) at 2.02 eV.", "The closed shell at a charge of +1 came out unstable beside a stable open one, from whose structure it wasn't started. So a lower form or spin of it may have been missed, and its energy and levels aren't settled. That charge may be the lowest in mid-gap, so the energy there isn't settled.", "These numbers aren't settled, and are only for information. The charges that came out stable are +3, +2 and −1. With the Fermi level at the valence-band top, the formation energy came out at 0.28 eV at a charge of +1. Counted from the valence-band top, the runs put the level (+2/−1) at 2.00 eV. In mid-gap the formation energy came out at 1.84 eV.", "N₂ and O₂ are taken as no richer than at 1000 K and 1 bar, and all else is at 0 K. With the Fermi level less than 1.13 eV above the valence-band top, or less than 0.40 eV below the conduction-band bottom, its energy is below zero, so it would form until it had pushed the Fermi level back.", "Its structure at a charge of +1 isn't described here, and may differ by bonds that are broken or made. No charge more positive than +3 was calculated, though it may reach one, so a level may be missing, and the formation energy too high. Each charge's spin was chosen at a k-point that splits degenerate levels, and in PBEsol unless another came close there, so a higher one may be the true one. Only the nearest neighbours are listed, so longer bonds may be left out. An element's sites are numbered in the order in which the structure lists them. In such a compound of Ti, HSE06's gap may be too wide as well as too narrow, and the levels' depths err with it. The edges' error also passes into the formation energies of charged states, and of those with a shallow or localised carrier."]}, "run_times": {"this_property": ["Our DFT code, r²SCAN single point (44 atoms, 18 k-points): 28 s on 4 vCPUs (Intel Xeon 6975P-C).", "Our DFT code, HSE06 single point with band energies (44 atoms, 12 k-points, bands at 7 k-points): 14 min on 16 vCPUs (AMD EPYC).", "Our DFT code, r²SCAN single point with band energies (44 atoms, 36 k-points, bands at 4 k-points): 53 s on 4 vCPUs (AMD EPYC 9R45).", "Our DFT code, r²SCAN DFPT Γ-point phonons, permittivity and Born charges with their ground state (44 atoms, 18 k-points, further k-points of its own for the field's response): 3.8 min on 16 vCPUs (AMD EPYC).", "Our DFT code, r²SCAN DFPT Γ-point phonons with their ground state (44 atoms, 72 k-points): 27 min on 16 vCPUs (AMD EPYC).", "pydefect, finite-size charge corrections, 131 runs: 2 to 4 s each on 4 vCPUs (AMD EPYC), summing to 6.5 min.", "Its runs, timed or not, include those on the perfect crystal, and any on an element, but not those behind its hull of competing phases."]}}